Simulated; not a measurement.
{"material": "amorphous Ge₁₉As₁₀Te₇₁", "family": "selector and phase-change alloys", "design": {"base": "Te", "second": "As", "second_percent": 10, "third": "Ge", "third_percent": 19, "fourth": null, "fourth_percent": 0}, "nominal_atomic_percent": {"As": 10.0, "Ge": 19.0, "Te": 71.0}, "method": "One cell of this glass, which learned potentials quenched from the melt and DFT then relaxed. One cell's values scatter about the glass's. The melts were cooled under a load, which was chosen to bring six trial glasses near their measured densities. So fast a quench leaves more disorder than a real glass has, and the composition may really crystallise or unmix. The cells were relaxed in r²SCAN+rVV10 at one k-point, without spin, first by VASP and then more tightly by our DFT code, which moved this cell's atoms by up to 1.19 Å. The density, the neighbours, the spectrum and HSE06's levels are our DFT code's, of the cells as it left them. The moduli, the formation energy and any dielectric constant are VASP's, of the cells as VASP had left them. A cell counts as relaxed if no force is over 0.15 eV/Å. A learned potential proposes how the ions follow a strain or a field, and directions in which it slides are pinned. That can leave one cell's modulus a fifth too high. The moduli are Voigt's averages, an upper bound. Neighbours are counted within 0.4 Å of the sum of their covalent radii but not across four-membered rings, and their means are over the atoms. The mean bond length averages each kind of bond's median. The formation energy is from the elements' crystals and molecules, whose runs had their own cutoff and k-meshes, with no correction. The electrons' responses are plain r²SCAN's. The spectrum is our DFT code's, of independent electrons on a 2×2×2 mesh, with the empty bands raised by HSE06's shift. Tauc's line is fitted where α is 100,000 to 400,000 per cm. The index is at 1550 nm, from that spectrum alone. The index leaves out the defects' absorption, below the Tauc gap or under 0.25 eV in r²SCAN. From that cut up to the foot of the range of Tauc's fit, or to 0.2 eV above the cut if that is higher, ε₂ is capped by a curve of Tauc's form, (1 − cut/E)², which is scaled to meet the spectrum there, so that ε₂ falls to zero with no step. That shape is a choice. The cut, and the share of ε₂ that the cap keeps, are the whole glass's. A nearly gapless cell's index can be a fifth from the others'. In plain r²SCAN this cell's gap is 0.65 eV at Γ, but 0.43 eV on the spectrum's mesh, so a gap at Γ overstates its band gap.", "check_against_measurements": {"summary": "Against measurements on chalcogenide films and glasses, this method's mean error, and its root-mean-square error in a change, were: density 3% low and 4% (32 cases, and 1 with no value); Young's modulus 14% low and 20% (32 cases); index 7% high and 11% (18 cases); dielectric constant κ 4% high and 24% (8 cases, and 2 with no value); Tauc gap 22% low and 29% (27 cases). Over amorphous materials of all sorts, they were 1% high and 2% for 50 bond lengths, and 1% high and 13% for 53 coordination numbers. Between like materials the Tauc gap did no better than predicting no change. There were too few cases to judge dielectric constant κ. No formation energy or thermal conductivity was compared. The check didn't have the cap on the spectrum, or our DFT code's relaxation, spectra and levels, so the errors with those are untested.", "properties": {"density": {"bar": "met", "least_change_taken_as_resolved": "10%"}, "Young's modulus": {"bar": "missed, with an error in a change of 20%, against a bar of 13% and 44% for predicting no change", "least_change_taken_as_resolved": "22%"}, "refractive index": {"bar": "missed, with an error in a change of 11%, against a bar of 3.5% and 22% for predicting no change", "least_change_taken_as_resolved": "13%"}, "mean bond length": {"bar": "missed, with an error in a change of 2.7% among films, against a bar of 2% and 22% for predicting no change", "least_change_taken_as_resolved": "4%"}, "mean coordination number": {"bar": "missed, with an error in a change of 13% (15% among films), against a bar of 10% and 69% for predicting no change", "least_change_taken_as_resolved": "17%"}}, "failed": {"Tauc gap, between like materials": "an error in a change of 29%, against a bar of 9% and 24% for predicting no change"}}, "atoms_in_the_cell": {"As": 10, "Ge": 19, "Te": 71}, "density_g_per_cm3": 5.288, "youngs_modulus_gpa": null, "mean_coordination": 2.6, "mean_bond_length_angstrom": 2.667, "formation_energy_ev_per_atom": 0.08, "refractive_index": 4.127, "tauc_gap_ev": 0.674, "bulk_modulus_gpa": null, "shear_modulus_gpa": null, "hse06_gap_between_levels_at_gamma_ev": 0.982, "failures": ["It gave no response to a field. As VASP had left it, its ε∞ was very uneven or far too large, as a level in the gap can make it, and is left out."], "structure_from_the_learned_potential": {"cubic_cell_side_angstrom": 14.958, "positions_angstrom": {"As": [[11.713, 3.113, 0.273], [13.591, 6.714, 7.102], [3.416, 12.943, 13.993], [8.381, 6.203, 10.769], [13.027, 10.403, 7.675], [12.206, 8.218, 8.555], [2.091, 7.62, 5.367], [0.116, 3.358, 9.94], [3.407, 4.495, 5.885], [9.602, 2.387, 3.899]], "Ge": [[7.352, 9.638, 9.539], [6.297, 13.596, 2.399], [11.543, 13.901, 7.167], [11.886, 2.127, 10.149], [7.669, 2.611, 9.434], [7.998, 3.276, 13.104], [1.738, 1.527, 6.623], [1.459, 1.071, 13.316], [9.901, 1.915, 6.325], [3.924, 9.683, 7.894], [6.601, 11.139, 2.243], [2.599, 8.658, 14.225], [2.175, 3.625, 3.84], [12.491, 10.16, 14.835], [5.818, 4.104, 2.775], [9.601, 11.17, 12.514], [4.461, 7.205, 11.379], [4.868, 14.776, 13.175], [2.028, 12.522, 6.586]], "Te": [[3.928, 14.034, 3.391], [1.374, 10.676, 0.386], [4.499, 7.246, 8.591], [11.395, 12.238, 0.957], [7.838, 13.957, 4.493], [11.972, 10.9, 3.547], [5.698, 0.849, 9.269], [12.813, 4.654, 10.149], [13.674, 6.772, 14.599], [12.505, 1.681, 6.567], [4.528, 13.277, 6.036], [3.697, 2.076, 12.561], [9.518, 5.458, 13.018], [14.792, 3.079, 13.555], [9.954, 8.347, 6.569], [4.121, 10.438, 2.12], [9.272, 2.205, 0.344], [8.934, 8.594, 3.557], [6.324, 4.559, 10.525], [5.438, 5.726, 4.781], [10.793, 8.96, 13.251], [3.125, 9.466, 11.84], [8.688, 14.348, 14.411], [0.209, 14.467, 11.673], [10.651, 0.044, 3.103], [14.501, 10.795, 13.31], [1.041, 11.664, 4.298], [8.83, 3.942, 7.541], [13.605, 13.038, 4.338], [2.511, 12.881, 11.518], [9.036, 14.734, 7.503], [12.837, 1.28, 1.814], [6.623, 14.149, 11.298], [3.6, 3.291, 1.715], [0.815, 14.433, 7.878], [7.582, 10.962, 4.68], [6.964, 8.27, 11.804], [9.368, 1.73, 11.233], [2.147, 7.186, 2.75], [11.395, 5.397, 1.709], [10.708, 11.353, 6.815], [8.15, 9.555, 0.928], [0.966, 1.317, 4.172], [14.554, 8.573, 5.432], [13.971, 8.224, 10.655], [0.226, 5.261, 3.281], [13.257, 8.675, 1.857], [1.631, 10.746, 8.503], [1.879, 14.521, 0.457], [11.459, 5.831, 5.754], [1.174, 7.244, 9.205], [6.954, 1.957, 3.969], [6.172, 0.52, 0.52], [7.099, 5.362, 0.887], [12.751, 1.387, 12.668], [4.929, 5.616, 13.857], [12.59, 3.544, 4.443], [4.846, 8.156, 0.45], [7.282, 11.741, 13.611], [1.883, 5.144, 10.821], [4.296, 2.064, 6.394], [13.277, 11.436, 10.137], [11.185, 13.189, 13.124], [5.502, 11.379, 9.05], [9.073, 5.496, 3.28], [3.857, 9.591, 5.282], [9.494, 11.087, 9.89], [7.348, 7.821, 7.632], [0.435, 3.673, 7.342], [12.016, 13.926, 9.761], [1.44, 6.308, 14.543]]}}, "structure_relaxed_by_dft": {"cubic_cell_side_angstrom": 15.202, "positions_angstrom": {"As": [[11.802, 3.17, 0.273], [14.154, 6.945, 7.176], [3.468, 13.192, 14.173], [8.619, 6.324, 10.993], [13.889, 10.814, 7.674], [13.346, 8.655, 8.8], [2.027, 7.727, 5.299], [15.154, 3.137, 9.934], [3.263, 4.481, 5.965], [9.571, 2.301, 4.045]], "Ge": [[7.476, 10.061, 9.743], [6.115, 13.562, 2.364], [11.556, 13.66, 7.002], [12.236, 2.22, 10.507], [7.882, 2.633, 9.692], [8.156, 3.375, 13.309], [1.554, 1.464, 6.651], [1.475, 1.094, 13.64], [9.897, 1.731, 6.413], [3.953, 9.639, 7.979], [6.515, 11.093, 2.255], [2.502, 8.811, 14.204], [2.195, 3.701, 3.79], [12.665, 10.474, 14.949], [5.951, 3.948, 3.101], [9.835, 11.623, 12.591], [4.789, 7.829, 11.423], [4.976, 15.029, 13.483], [1.949, 12.62, 6.596]], "Te": [[3.895, 14.359, 3.519], [1.41, 10.806, 0.276], [4.773, 7.284, 8.805], [11.562, 12.464, 0.991], [7.907, 13.874, 4.236], [12.108, 11.167, 3.512], [5.861, 0.936, 9.591], [13.166, 4.728, 10.552], [13.628, 7.01, 14.623], [12.46, 1.866, 6.784], [4.389, 13.559, 6.127], [3.771, 2.085, 12.954], [9.575, 5.626, 13.351], [15.027, 3.056, 14.061], [10.521, 8.525, 8.586], [4.143, 10.087, 2.145], [9.349, 2.296, 0.348], [9.042, 8.75, 3.701], [6.577, 4.67, 10.686], [5.427, 5.585, 5.034], [11.032, 9.375, 13.157], [3.34, 9.925, 11.953], [8.888, 14.582, 14.68], [0.199, 14.812, 11.914], [10.783, 0.151, 3.069], [14.725, 11.246, 13.546], [1.093, 11.771, 4.24], [8.631, 3.726, 7.51], [13.931, 13.158, 4.168], [2.48, 13.197, 11.72], [9.097, 14.727, 7.514], [12.916, 1.605, 2.069], [6.657, 14.389, 11.551], [3.81, 3.404, 1.761], [0.626, 14.535, 7.816], [7.456, 11.114, 4.768], [7.338, 8.517, 11.975], [9.614, 1.829, 11.481], [2.163, 7.306, 2.704], [11.582, 5.59, 1.511], [11.207, 10.813, 6.96], [8.452, 9.823, 1.05], [0.978, 1.392, 4.115], [14.781, 8.805, 5.384], [14.741, 8.33, 10.942], [0.285, 5.335, 3.12], [13.307, 8.791, 1.622], [1.662, 10.836, 8.573], [1.954, 14.686, 0.448], [11.729, 6.162, 6.437], [1.659, 6.976, 9.746], [7.0, 1.717, 4.136], [6.337, 0.345, 0.58], [7.31, 5.401, 1.414], [12.998, 1.421, 13.093], [4.452, 5.963, 13.179], [12.508, 3.952, 4.907], [4.726, 8.005, 0.098], [7.594, 11.909, 13.96], [1.987, 4.514, 10.893], [4.101, 2.095, 6.656], [13.766, 12.006, 10.136], [11.429, 13.559, 13.298], [5.311, 11.441, 9.262], [9.315, 5.835, 3.252], [3.997, 9.523, 5.37], [9.303, 11.929, 10.026], [7.802, 8.367, 7.801], [0.262, 3.623, 7.373], [11.896, 13.949, 9.607], [1.139, 6.557, 14.048]]}}, "structure_as_vasp_had_left_it": {"cubic_cell_side_angstrom": 15.214, "positions_angstrom": {"As": [[11.873, 3.086, 0.245], [13.912, 6.996, 7.214], [3.486, 13.147, 14.151], [8.628, 6.332, 11.077], [13.524, 10.701, 7.78], [12.831, 8.544, 8.888], [2.019, 7.725, 5.428], [0.013, 3.208, 9.941], [3.328, 4.52, 5.953], [9.631, 2.37, 4.027]], "Ge": [[7.525, 9.966, 9.788], [6.157, 13.62, 2.374], [11.748, 14.136, 7.255], [12.24, 2.263, 10.438], [7.898, 2.68, 9.701], [8.192, 3.337, 13.354], [1.577, 1.51, 6.647], [1.495, 1.027, 13.574], [9.915, 1.891, 6.433], [3.967, 9.706, 8.121], [6.524, 11.144, 2.266], [2.486, 8.745, 14.375], [2.22, 3.743, 3.795], [12.675, 10.361, 15.008], [5.98, 3.973, 3.051], [9.788, 11.561, 12.649], [4.818, 7.759, 11.682], [4.995, 14.996, 13.452], [2.005, 12.656, 6.588]], "Te": [[3.927, 14.409, 3.515], [1.369, 10.809, 0.291], [4.722, 7.303, 9.012], [11.631, 12.374, 1.037], [7.929, 13.94, 4.274], [12.153, 10.982, 3.56], [5.88, 0.977, 9.588], [13.198, 4.776, 10.527], [13.697, 6.931, 14.621], [12.494, 1.937, 6.831], [4.44, 13.602, 6.118], [3.779, 2.034, 12.878], [9.629, 5.58, 13.398], [15.079, 3.036, 13.869], [10.202, 8.714, 7.463], [4.117, 10.203, 2.245], [9.406, 2.233, 0.361], [9.088, 8.777, 3.63], [6.587, 4.682, 10.781], [5.486, 5.619, 4.986], [10.926, 9.297, 13.309], [3.242, 9.773, 12.063], [8.88, 14.554, 14.696], [0.211, 14.737, 11.87], [10.809, 0.147, 3.143], [14.704, 11.064, 13.503], [1.119, 11.796, 4.242], [8.681, 3.882, 7.58], [13.875, 13.025, 4.349], [2.481, 13.078, 11.703], [9.166, 14.894, 7.555], [12.974, 1.515, 2.045], [6.707, 14.416, 11.521], [3.813, 3.444, 1.738], [0.635, 14.578, 7.774], [7.55, 11.143, 4.754], [7.345, 8.524, 12.107], [9.651, 1.843, 11.468], [2.186, 7.359, 2.829], [11.673, 5.537, 1.429], [11.099, 11.415, 6.878], [8.397, 9.816, 1.016], [1.01, 1.428, 4.108], [14.8, 8.831, 5.481], [14.96, 8.509, 10.618], [0.294, 5.386, 3.209], [13.358, 8.708, 1.686], [1.642, 10.878, 8.536], [1.978, 14.669, 0.409], [11.671, 6.235, 5.993], [1.464, 6.904, 9.228], [7.049, 1.769, 4.143], [6.324, 0.377, 0.551], [7.359, 5.357, 1.317], [13.035, 1.376, 12.983], [4.557, 5.885, 13.451], [12.643, 3.891, 4.78], [4.744, 8.046, 0.267], [7.489, 11.914, 13.926], [2.004, 4.71, 10.793], [4.138, 2.117, 6.647], [13.789, 12.036, 10.167], [11.418, 13.458, 13.435], [5.411, 11.456, 9.391], [9.342, 5.842, 3.178], [4.039, 9.491, 5.512], [9.575, 11.647, 9.999], [7.431, 8.177, 7.852], [0.273, 3.675, 7.362], [11.874, 13.992, 9.926], [1.211, 6.443, 14.318]]}}, "notes_on_the_results": {"why_null": "Values of youngs_modulus_gpa, bulk_modulus_gpa and shear_modulus_gpa that aren't known to be sound are left out."}, "run_times": ["melt and quench on a learned NEP in LAMMPS, and an anneal on PET-MAD-S 1.6, 6 runs (100 atoms): 865 to 895 s each on 4 vCPUs (AMD EPYC).", "r²SCAN+rVV10 relaxation in our DFT code, 6 runs (100 atoms): 81 to 244 s each on 8 vCPUs (AMD EPYC).", "r²SCAN optical spectrum and HSE06 levels in our DFT code, 6 runs (100 atoms): 126 to 303 s each on 16 vCPUs (AMD EPYC, Intel Xeon)."]}